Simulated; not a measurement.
{"formula": "Ti5WRu6", "space_group": "Immm", "property": "orbital make-up of the electronic states", "method": {"name": "r²SCAN, with Löwdin's projections of the states", "program": "our DFT code", "known_error": "In our tests on 61 crystals, our DFT code and VASP agreed within 0.05 eV on a centre and 1 point on a share nine times in ten, but another choice of orbitals often changes a share by 10 to 60% of itself, and typically moves a centre by 0.1 eV, or by 0.3 for an early metal's d and 0.7 for a metal's p."}, "notes": ["Our DFT code projects the states on free atoms' orbitals, made orthogonal by Löwdin's method, and our own script averages over energy, so counts and shares are approximate.", "A shell's centre is the mean energy of the middle 80% of its filled states, over all its element's atoms, and its marks are the means around their 10% and 90% points. Its count includes its share of the bonds, so a formally empty shell has one too.", "Energies are from the Fermi level, and states are counted down to −12 eV, or −17 for Ti 3d and W 5d. A shell may have gaps between its marks, so its centre is a mean and needn't be a level. Weight in a distant band can pull a mark far out, and the centre too.", "Densities of states are of both spins, and are converged to about 5%, except beside narrow peaks and in dips. Those at the Fermi level are averaged over about 0.1 eV, so beside a steep edge they take in its tail.", "The rest of the states lies in shells that aren't named, such as most elements' outer s, or in no orbital, as between the atoms. Most metals' empty p shells aren't projected on, so their neighbours' counts and shares take in part of that weight.", "These states are calculated without spin–orbit coupling, which would split W 5d."], "structure": {"cell": {"a": 4.34, "b": 6.144, "c": 13.021}, "sites": [["Ti", "2a", 0, 0, 0], ["Ti", "4i", 0, 0, 0.3355], ["Ti", "4j", 0.5, 0, 0.1683], ["W", "2d", 0.5, 0, 0.5], ["Ru", "4h", 0, 0.2527, 0.5], ["Ru", "8l", 0, 0.249, 0.1666]], "relaxed_in": "r²SCAN", "starting_structure": "a calculated one from the Alexandria database"}, "values": {"filled_shells": {"Ti 3d": {"electrons_per_atom": 2.7, "centre_eV": -3.1, "lower_mark_eV": -5.1, "upper_mark_eV": -1.1}, "W 5d": {"electrons_per_atom": 4.8, "centre_eV": -3.93, "lower_mark_eV": -5.5, "upper_mark_eV": -1.1}, "Ru 4d": {"electrons_per_atom": 7.3, "centre_eV": -3.53, "lower_mark_eV": -5.2, "upper_mark_eV": -1.9}}, "states_at_the_fermi_level_per_eV_per_atom": 0.42, "mean_states_per_eV_per_atom_in_ranges_from_the_fermi_level": {"−1.5 to 0 eV": 0.3, "−0.3 to 0 eV": 0.31, "0 to 0.3 eV": 0.88, "0 to 1.5 eV": 1.74}, "shares_at_the_fermi_level_percent": {"Ti 3d": 43, "Ru 4d": 29, "W 5d": 20, "the rest": 7}, "states_at_the_fermi_level_per_eV_per_atom_of_its_element": {"Ti 3d": 0.43, "W 5d": 1.02, "Ru 4d": 0.24}}, "ground_state": {"method": "r²SCAN", "program": "our DFT code", "energy_above_hull_meV_per_atom": 53, "magnetic_order": "none"}, "notes_on_the_results": {"notes": ["Within 1.5 eV of the Fermi level the density of states, per eV and atom and averaged over about 0.1 eV, is highest (2.29) at +0.65 eV. Within 1.5 eV of the Fermi level it is lowest (0.16) at −0.65 eV."]}, "run_times": {"this_property": ["Our DFT code, r²SCAN single point with density of states (12 atoms, 9×9×9 k-mesh, 16×16×16 k-mesh for the density of states): 88 s on 16 vCPUs (Intel Xeon)."]}}